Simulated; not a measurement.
{"formula": "AgAlSiSe4", "space_group": "I-4", "property": "electronic permittivity and Born charges", "method": {"name": "HSE06 perturbation theory, with the ions held, on the structure from r²SCAN+rVV10", "program": "dft", "known_error": "In our tests of HSE06 on 19 crystals without moments, the electronic permittivity was typically 2% from the measured one, and at worst 35% too low."}, "notes": ["The indices and the reflectance, at normal incidence, hold well below the gap and above the vibrations, and the polarisability is by Clausius and Mossotti's relation. A single permittivity is a mean over directions, and the single index and the reflectance follow from the mean electronic permittivity. The principal indices are listed lowest first, and the birefringence is their spread.", "Tensors have x along a and y in the plane of a and b, and a Born tensor is that of the atom at its site's listed position, with a row for each direction of the field.", "The structure's stability wasn't tested in HSE06.", "The remaining notes are on the crystal's structure and ground state.", "r²SCAN+rVV10 puts Cu's and Ag's filled d levels too high, so such a compound's gap is typically 0.6 to 1.1 eV too narrow, and can close."], "structure": {"cell": {"a": 5.92, "c": 9.968}, "sites": [["Ag", "2a", 0, 0, 0], ["Al", "2b", 0, 0, 0.5], ["Si", "2c", 0, 0.5, 0.25], ["Se", "8g", 0.2218, 0.2445, 0.3605]], "relaxed_in": "r²SCAN+rVV10", "starting_structure": "a calculated one, made by putting other elements into a structure from the Materials Project or the Crystallography Open Database and relaxing it with the learned potential PET-OMat"}, "values": {"electronic_permittivity": 5.75, "refractive_index": 2.4, "principal_refractive_indices": [2.391, 2.402, 2.402], "birefringence": 0.011, "reflectance_below_the_gap": 0.169, "electronic_polarisability_Å3_per_formula_unit": 25.6, "electronic_permittivity_tensor": [[5.77, 0, 0], [0, 5.77, 0], [0, 0, 5.72]], "born_charges_e": [{"site": "Ag", "mean": 1.08, "tensor": [[1.16, 0.07, 0], [-0.07, 1.16, 0], [0, 0, 0.91]]}, {"site": "Al", "mean": 2.63, "tensor": [[2.62, -0.76, 0], [0.76, 2.62, 0], [0, 0, 2.66]]}, {"site": "Si", "mean": 2.69, "tensor": [[2.66, 0.29, 0], [-0.29, 2.66, 0], [0, 0, 2.75]]}, {"site": "Se", "mean": -1.6, "tensor": [[-1.34, 0.01, -0.11], [-0.18, -1.88, 0.7], [-0.25, 0.71, -1.58]]}]}, "ground_state": {"method": "r²SCAN+rVV10", "program": "dft", "energy_above_hull_meV_per_atom": 6, "magnetic_order": "none"}, "run_times": {"this_property": ["HSE06 single point (7 atoms, 3×3×3 k-mesh): 15 s on 16 vCPUs (Intel Xeon).", "HSE06 DFPT permittivity and Born charges with their ground state (7 atoms, 3×3×3 k-mesh, further k-points of its own for the field's response): 63 s on 16 vCPUs (Intel Xeon).", "Together these used 21 vCPU-minutes."]}}